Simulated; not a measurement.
{"formula": "LaNi3Al9", "space_group": "R32", "property": "surface energy and work function", "of": {"face": "(1 0 -1 1)", "terminations": ["Al, with Ni at 0.15 Å, Al at 0.32 Å and Al at 0.64 Å beneath it as cut", "La, with NiAl at 0.48 Å beneath it as cut"]}, "method": {"name": "r²SCAN on a slab", "program": "dft", "known_error": "In our r²SCAN tests, work functions were 0.2 eV too low on average and up to 0.7 (37 faces of 16 crystals), and five elements' mean surface energies within 21% of measurement; compounds' are untested."}, "notes": ["The slab has no spin, so any moment that Ni would take up at the face is left out.", "The surface stress is rough: in our test on one face of a metal, it went from 0.8 to 1.9 N/m with the mesh and the thickness.", "The cut breaks 14.4 Al–Al (2.68 to 2.87 Å), 13.0 Ni–Al (2.46 to 2.64 Å), 10.1 La–Al (3.04 to 3.21 Å) and 5.8 La–Ni (3.34 Å) bonds per nm², for the two new faces together.", "The slab's two sides differ, so its energy and stress are their means, and any pair of numbers is in the order of the terminations.", "The slab is bare and stoichiometric. A learned potential (PET-OMat) chose its cut and starting positions, from which r²SCAN relaxed it, with its middle held. A reconstruction may have been missed, and no other thickness was tried."], "structure": {"cell": {"a": 7.328, "c": 27.677}, "sites": [["La", "6c", 0, 0, 0.1667], ["Ni", "18f", 0, 0.6613, 0.4169], ["Al", "6c", 0, 0, 0.0506], ["Al", "6c", 0, 0, 0.2828], ["Al", "6c", 0, 0, 0.3848], ["Al", "9d", 0.6658, 0, 0], ["Al", "9e", 0.797, 0, 0.5], ["Al", "18f", 0, 0.3257, 0.4287]], "relaxed_in": "r²SCAN", "starting_structure": "a guess, made by putting other elements into another crystal's structure, and relaxing or resizing it with learned potentials", "slab": {"atoms": 52, "thickness_A": 12.4, "surface_cell": {"a": 7.33, "b": 10.15, "gamma": 111.2}}}, "values": {"mean_surface_energy_J_per_m2": 1.56, "work_function_eV": [4.29, 3.4], "mean_tensile_surface_stress_averaged_over_directions_N_per_m": 1.5, "outer_atoms_move_out_from_slab_middle_A": [{"Al": -0.2}, {"La": 0.1}]}, "ground_state": {"method": "r²SCAN", "program": "dft", "energy_above_hull_meV_per_atom": 14, "magnetic_order": "none"}, "notes_on_the_results": {"notes": ["Another cut of this face gives 1.58 J/m², as the mean of its two sides."]}, "run_times": {"this_property": ["The learned potential PET-OMat, first guess at the structure, which DFT may not use (26 atoms): 7 s on 4 vCPUs (AMD EPYC).", "The learned potential PET-OMat, screening and relaxations of candidate slabs, 4 runs: from 1.9 min (at most 200 atoms, 2 faces) to 5.1 min (at most 112 atoms, 12 faces) on 16 vCPUs (AMD EPYC), summing to 12 min.", "r²SCAN relaxation in a fixed cell, 6 runs (cell with vacuum): from 70 s (52 atoms, 25 k-points, 5 steps) to 7.7 min (104 atoms, 10 k-points, 6 steps) on 16 vCPUs, summing to 21 min.", "r²SCAN single point, 12 runs: from 18 s (26 atoms, 8×8×8 k-mesh) to 8.4 min (104 atoms, 24 k-points, cell with vacuum) on 16 vCPUs, summing to 51 min.", "Together these used 22 vCPU-hours.", "These runs were for 6 cuts of its faces together."]}}